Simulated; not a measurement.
{"formula": "In2Se3", "space_group": "Cc", "property": "point defect", "of": {"defect": "interstitial In"}, "method": {"name": "r²SCAN+rVV10 supercell at one k-point, searched from several starting structures in PBEsol, corrected for its size, and set against HSE06's band edges", "program": "VASP 6.6.1, with our DFT code for the band edges and the permittivity, and pydefect 0.10.1 for the correction"}, "notes": ["Charges from +3 to +1 were calculated, in a supercell of 50 atoms whose images lie 11.6 Å apart. There, at one mean-value k-point, away from Γ, VASP relaxed eleven defect structures with PBEsol, and then, with r²SCAN+rVV10, the best at each charge that the defect held. A relaxation stops, often at its first step in the second functional, once it is predicted to gain under 4 meV more in the first or 8 meV in the second, and that gain is counted. One that runs out of steps may have up to 50 meV left. The size correction (after Kumagai and Oba) uses a static permittivity of 9.7 to 13.5 by axis."], "caution": "Some of these results are doubtful; see the notes after them.", "structure": {"cell": {"a": 7.093, "b": 12.275, "c": 7.077, "beta": 109.23}, "sites": [["In", "4a", 0, 0.0847, 0], ["In", "4a", 0.0281, 0.2558, 0.5036], ["Se", "4a", 0.1249, 0.4243, 0.3517], ["Se", "4a", 0.138, 0.2669, 0.8956], ["Se", "4a", 0.1781, 0.0801, 0.3912]], "relaxed_in": "r²SCAN+rVV10", "starting_structure": "a calculated one from the Alexandria database"}, "values": {"host_band_gap_eV": 1.48, "stable_charges": null, "transition_levels": [{"charges": "+3/+2", "above_valence_band_eV": null, "below_conduction_band_eV": null}, {"charges": "+2/+1", "above_valence_band_eV": null, "below_conduction_band_eV": null}, {"charges": "+1/0", "above_valence_band_eV": 1.46, "below_conduction_band_eV": 0.02, "kind": "shallow donor"}], "formation_energy_with_fermi_level_at_valence_band_top_eV": {"+3": -1.41, "+2": null, "+1": 0.67, "0": 2.13}, "formation_energy_with_fermi_level_in_mid_gap_eV": null, "growth_for_these_energies": {"favours_the_defect": "most", "chemical_potentials_from_elements_at_0_K_eV": {"In": -0.6}, "in_equilibrium_with": ["solid InSe from the Materials Project"]}, "opposite_growth": {"chemical_potentials_from_elements_at_0_K_eV": {"In": -1.66}, "in_equilibrium_with": ["elemental Se"], "adds_to_formation_energy_eV": 1.06}, "unpaired_electrons": {"+3": 0, "+2": 1, "+1": 0}}, "ground_state": {"method": "r²SCAN+rVV10", "program": "our DFT code", "energy_above_hull_meV_per_atom": 9, "magnetic_order": "none"}, "repeats": [{"of": "the study of a defect", "report": ["Where the record gives no value, any figure that this repeat has for it isn't a value either.", "With r²SCAN+rVV10, our DFT code recomputed the charge states that are stable or nearly so, on VASP's structures, with its own PAW files and elemental energies. The conditions of growth, the permittivity and HSE06's shift of the band edges weren't recomputed. Our DFT code's orbitals weren't examined, so VASP's runs decide which states count, and which of them move with a band edge. VASP's values are in brackets. Counting from the valence-band top, it has (+3/+2) at 1.00 eV (1.01 eV); (+2/+1) at 1.06 eV (1.07 eV); (+1/0) shallow, about 0.017 eV from the conduction-band bottom by a hydrogen-like model (shallow, about 0.017 eV from the conduction-band bottom by a hydrogen-like model). The defect's formation energy in mid-gap is 0.80 eV (0.81 eV), and its cost there from its element is 0.20 eV (0.21 eV), and its emission peaks at 0.47 eV (0.48 eV). The band is 0.40 eV wide (0.40 eV) at 300 K, but that keeps the phonons' energy from VASP's forces. A shallow level comes from our DFT code's own mass, but the search for a deeper state wasn't repeated. The light is that of the transition that was picked from VASP's levels, and its relaxation is 0.53 eV (0.53 eV).", "VASP finds no acceptor level, and the states that our DFT code repeated give none. A shallow level is a hydrogen-like estimate from our DFT code's own mass, and the search for a deeper state wasn't repeated.", "The light's figures are only for information in both codes.", "The repeat doesn't remove any doubt that the notes give."], "run_times": {"this_calculation": ["Our DFT code, r²SCAN+rVV10 single point, 4 runs (1 k-point): from 42 s (50 atoms) to 48 s (51 atoms, charged cell) on 4 vCPUs (Intel Xeon), summing to 3.0 min.", "pydefect, finite-size charge corrections, 3 runs: 2 s each on 4 vCPUs (Intel Xeon), summing to 6 s.", "Our DFT code, r²SCAN+rVV10 single point with band energies, 3 runs (10 atoms, 4×4×4 k-mesh): from 29 s (bands at 15 k-points) to 40 s (bands at 26 k-points) on 4 vCPUs (Intel Xeon), summing to 98 s.", "Together these used 19 vCPU-minutes."]}}], "notes_on_the_results": {"notes": ["Aligned by the mean electrostatic potential, HSE06's valence-band top lies 0.29 eV below r²SCAN+rVV10's, and its conduction-band bottom 0.19 eV above r²SCAN+rVV10's, whose gap is 1.00 eV with the supercell's settings. Unless it is said below, a deep level stays put while those edges move, so its depth changes by that edge's shift.", "The level (+1/0) is shallow: no supercell had that charge, and a hydrogen-like model with a calculated band mass of 0.16 free-electron masses binds it by roughly 0.017 eV.", "At a charge of +3, it has 4 Se at 2.59 to 2.63 Å. At a charge of +1, it has 5 Se at 2.66 to 3.14 Å and 1 In at 3.23 Å, and one Se atom has moved 0.9 Å away from it. At a charge of +2 the defect has the localised electron. 33% of its orbital is on one In, with 46% in all on four Se nearby. The In's 4 bonds to Se, of 2.59 to 2.63 Å, lengthen by 0.15 Å.", "From its element at 0 K, whatever else that would form, it costs 0.60 eV less.", "The following capture's numbers are only for information, and aren't settled, since the energy of one of its two charges isn't. At a charge of +2 the defect can capture a hole from the valence-band top, which frees 1.01 eV. The atoms then move, by 4.4 amu^½ Å in mass-weighted distance, and give 0.53 eV to phonons, so the emission peaks at 0.48 eV. Of that relaxation, 0.09 eV is the correction for the cell's size, mostly for the ions' polarisation beyond it. The motion and its forces are only those within the cell. By the forces that set off that motion, the phonons' mean energy is 19 meV, and so the Huang–Rhys factor is 28. That makes the band 0.23 eV wide at half its height in the cold, and 0.40 eV at 300 K. The two states' parabolas cross 0.11 eV up, which is the classical barrier to capture without light. Any error in HSE06's gap passes into these energies.", "No run was made at a charge of 0, so a deeper state there isn't ruled out. No run was made at a negative charge, since the search stops where PBEsol shows no level of the defect's own for more electrons, so such a state isn't ruled out.", "At a charge of +2 the electron is loosely trapped. In our tests such ones came out up to 1.1 eV deeper than in HSE06, so that charge's energy and levels aren't settled. That charge may be the lowest in mid-gap, so the energy there isn't settled.", "These numbers aren't settled, and are only for information. The charges that came out stable are +3, +2, +1 and 0. With the Fermi level at the valence-band top, the formation energy came out at −0.40 eV at a charge of +2. A localised carrier's energy is from an orbital of the distorted cell without it, and moves with its band edge from r²SCAN to HSE06. Counted from the valence-band top, the runs put the level (+3/+2) at 1.01 eV and the level (+2/+1) at 1.06 eV. In mid-gap the formation energy came out at 0.81 eV.", "With the Fermi level less than 0.47 eV above the valence-band top its energy is below zero, so it would form until it had pushed the Fermi level back.", "The size correction reaches 2.0 eV, so the energy at a charge of +3 is less sure. Only its likeliest places were calculated, so a lower one may have been missed. Only the nearest neighbours are listed, so longer bonds may be left out.", "The remaining notes are on the crystal's structure and ground state.", "The crystal lies 9 meV per atom above another structure of this formula, one built by analogy with a form of In₂S₃, in space group I4_1/amd.", "At its size, the gap in r²SCAN+rVV10 is typically 20 to 40% too narrow, by our tests, and can be under half the real one."], "on_the_method": {"known_error": "This sort of defect wasn't checked systematically, but donors' levels deeper than 0.1 eV were 0.4 eV from measured ones on average, and anion vacancies' 0.6 eV; formation energies were 0.5 eV off for Schottky and Frenkel pairs, nearly all in halides, and a like calculation of neutral oxygen vacancies was 0.8 eV off."}}, "run_times": {"this_property": ["Our DFT code, r²SCAN single point, 2 runs (10 atoms): 14 s (36 k-points) and 36 s (135 k-points) on 4 vCPUs (AMD EPYC).", "Our DFT code, r²SCAN single point with band energies, 2 runs (10 atoms, 36 k-points): 15 s (bands at 5 k-points) and 38 s (bands at 64 k-points) on 4 vCPUs (AMD EPYC).", "Our DFT code, HSE06 single point (10 atoms, 4×4×4 k-mesh): 2.8 min on 16 vCPUs (AMD EPYC).", "Our DFT code, r²SCAN single point with band energies (10 atoms, 4×4×4 k-mesh, bands at 4 k-points): 24 s on 4 vCPUs (AMD EPYC).", "Our DFT code, r²SCAN DFPT Γ-point phonons, permittivity and Born charges with their ground state (10 atoms, 100 k-points, further k-points of its own for the field's response): 2.2 min on 16 vCPUs (AMD EPYC).", "pydefect, finite-size charge corrections, 19 runs: 1 to 3 s each on 4 vCPUs, summing to 39 s.", "Its runs, timed or not, include those on the perfect crystal, and any on an element, but not those behind its hull of competing phases."]}}